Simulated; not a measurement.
{"formula": "InGaP2", "space_group": "I-42d", "property": "point defect", "of": {"defect": "Mn on Ga's site"}, "method": {"name": "r²SCAN supercell at one k-point, searched from several starting structures in PBEsol, corrected for its size, and set against HSE06's band edges", "program": "VASP 6.6.1, with our DFT code for the band edges and the permittivity, and pydefect 0.10.1 for the correction", "known_error": "Twenty-nine levels of Ti to Cu, nearly all in tetrahedral semiconductors, were 0.2 eV from measured ones on average, but both in gaps of over 3.5 eV were 0.8 too high; formation energies were 0.5 eV off for Schottky and Frenkel pairs, nearly all in halides, and a like calculation of neutral oxygen vacancies was 0.8 eV off."}, "notes": ["Charges from +4 to −4 were calculated, in a supercell of 48 atoms whose images lie 10.6 Å apart. There, at one mean-value k-point, away from Γ, VASP relaxed 39 defect structures with PBEsol, and then, with r²SCAN, the best at each charge that the defect held. A relaxation stops, often at its first step in the second functional, once it is predicted to gain under 4 meV more in the first or 8 meV in the second, and that gain is counted. One that runs out of steps may have up to 50 meV left. The size correction (after Kumagai and Oba) uses a static permittivity of 12.1 to 12.2 by axis.", "Where Mn has a partly filled d or f shell, its levels are less sure, since r²SCAN misplaces such a shell.", "Only the nearest neighbours are listed, so longer bonds may be left out.", "The remaining notes are on the crystal's structure and ground state.", "The gap in r²SCAN is typically 20 to 30% too narrow, by our tests."], "caution": "Some of these results are doubtful; see the notes after them.", "values": {"host_band_gap_eV": 1.97, "stable_charges": [0, -1], "further_charges_may_be_stable": true, "transition_levels": [{"charges": "0/-1", "above_valence_band_eV": 0.68, "below_conduction_band_eV": 1.29}], "formation_energy_with_fermi_level_at_valence_band_top_eV": {"0": 0.94, "-1": 1.62, "-2": 4.31}, "formation_energy_with_fermi_level_in_mid_gap_eV": 0.64, "growth_for_these_energies": {"favours_the_defect": "most", "chemical_potentials_from_elements_at_0_K_eV": {"Mn": -0.54, "Ga": -0.48}, "in_equilibrium_with": ["the phases into which the crystal would decompose, in its place", "solid InP from the Materials Project", "solid MnP from the Materials Project"]}, "unpaired_electrons": {"0": 4, "-1": 5}, "capture_of_a_carrier": {"charge_before": 0, "captures": "electron", "zero_phonon_line_eV": 1.29, "relaxation_energy_eV": null, "mean_phonon_energy_meV": null, "huang_rhys_factor": null, "classical_barrier_to_nonradiative_capture_eV": null, "emission_peak_if_radiative_eV": null, "emission_width_at_300_K_eV": null}}, "structure": {"cell": {"a": 5.69, "c": 11.279}, "sites": [["In", "4a", 0, 0, 0], ["Ga", "4b", 0, 0, 0.5], ["P", "8d", 0.2771, 0.25, 0.125]], "relaxed_in": "r²SCAN", "starting_structure": "a calculated one from the Alexandria database"}, "ground_state": {"method": "r²SCAN", "program": "our DFT code", "energy_above_hull_meV_per_atom": 12, "magnetic_order": "none"}, "notes_on_the_results": {"notes": ["Aligned by the mean electrostatic potential, HSE06's valence-band top lies 0.25 eV below r²SCAN's, and its conduction-band bottom 0.13 eV above r²SCAN's, whose gap is 1.59 eV with the supercell's settings. Unless it is said below, a deep level stays put while those edges move, so its depth changes by that edge's shift.", "At a charge of +1, with three unpaired electrons and 83% of the atoms' spin on one Mn, it has 4 P at 2.35 Å, where Ga had 4 P at 2.37 Å. At a charge of 0, with four unpaired electrons and 90% of the atoms' spin on one Mn, it has 4 P at 2.36 Å, where Ga had 4 P at 2.37 Å. At a charge of −1, with five unpaired electrons and 94% of the atoms' spin on one Mn, it has 4 P at 2.40 Å, where Ga had 4 P at 2.37 Å.", "These energies put the crystal 12 meV per atom above its competing phases of other formulas, which is within the functional's error, so it is taken as level with them, which narrows the chemical potentials' range or fixes them.", "At a charge of 0 the defect can capture an electron from the conduction-band bottom, which frees 1.29 eV. The energy that the atoms then give to phonons is too sensitive to the small forces that were left on the initial structure, so it isn't given, and nor is what follows from it. Any error in HSE06's gap passes into these energies. Transitions within Mn's own d or f shells weren't calculated.", "The energy at a charge of +1 turns on whether one of its orbitals shifts with a band edge from r²SCAN to HSE06, so neither that nor its levels are settled. Whether a charge more positive than 0 is stable isn't known, since that turns on an energy that this method can't give.", "These numbers aren't settled, and are only for information. With the Fermi level at the valence-band top, the formation energy came out at 3.46 eV at a charge of +4, 1.23 eV at +2 and 0.77 eV at +1. Counted from the valence-band top, the runs put the level (+1/0) at 0.17 eV.", "With the Fermi level at the valence-band top, the formation energy is 7.42 eV at a charge of −3 and 10.86 eV at −4. By these runs those charges are never stable, and in a larger cell the defect may not keep them.", "Elemental Mn is taken as antiferromagnetic, body-centred cubic δ-Mn. That came out below α-Mn, the real form at room temperature, in the collinear magnetic orders that we calculated. With the Fermi level less than 0.35 eV below the conduction-band bottom its energy is below zero, so it would form until it had pushed the Fermi level back.", "The remaining notes are on the crystal's structure and ground state.", "Learned potentials relaxed some other structures of this formula and put them higher, and DFT didn't calculate them, so one may still be lower."]}, "run_times": {"this_property": ["Our DFT code, r²SCAN single point (8 atoms, 75 k-points): 7 s on 4 vCPUs (AMD EPYC).", "Our DFT code, HSE06 single point with band energies (8 atoms, 75 k-points, bands at 3 k-points): 41 s on 16 vCPUs (Intel Xeon).", "Our DFT code, r²SCAN single point with band energies (8 atoms, 5×5×5 k-mesh, bands at 4 k-points): 5 s on 4 vCPUs (AMD EPYC).", "Our DFT code, r²SCAN DFPT Γ-point phonons, permittivity and Born charges with their ground state (8 atoms, 75 k-points, 8×8×8 k-mesh for the density and further k-points of its own for the field's response): 34 s on 16 vCPUs (AMD EPYC).", "pydefect, finite-size charge corrections, 43 runs: 2 to 3 s each on 4 vCPUs, summing to 96 s.", "Its runs, timed or not, include those on the perfect crystal, and any on an element, but not those behind its hull of competing phases."]}}